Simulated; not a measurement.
{"film": "amorphous In–Ga–Zn oxide (In:Ga:Zn = 3:1:2)", "defect": "an added H₂ molecule", "series": "H₂ molecules in amorphous In–Ga–Zn oxide (In:Ga:Zn = 3:1:2), from site to site", "method": "Plane-wave PAW DFT in our DFT code, at the one k-point (¼, ¼, ¼) and at the film's own fixed lattice. r²SCAN found the structures, with the middle of a smooth cutoff at 330 eV in the searches and then at 540 eV. HSE06, DD-PBE0 and HISS are single points at those structures, at 510 eV. DD-PBE0 has 1/ε∞ = 0.26 of exact exchange, by the film's calculated ε∞, and HISS is a double range-separated hybrid. An even number of electrons was relaxed without spin, and then tested for a lower magnetic state in r²SCAN, but in the hybrids only at saddles with a narrow gap. \"HSE06, relaxed\" is no single point, but has each structure converged again in HSE06. At each charge DFT relaxed starting structures about the site, and for a full shell that stayed there a learned potential proposed more. The lowest form at the site was taken, which needn't be the lowest in the cell. Where hops were searched, it then settled, step by step, into any lower minimum that it reaches with its electrons kept, either over less than 0.2 eV or, if that minimum is no hop away, by a way no higher than its lowest hop. Values are for the settled form unless they say otherwise. Only intact H₂ was searched, and a split pair may lie lower. Its turning is treated as a harmonic vibration, which is crude in a wide void. A formation energy has the Fermi level at the conduction edge, counts O from ½O₂ and H from ½H₂ at rest, and has Kumagai and Oba's correction for a charge's images. A level (q/q′) is the Fermi level at which those charges tie. Levels are counted from the same method's conduction edge in the perfect cell, with its atoms at rest, so a negative one is in the gap and a positive one in the band. That edge is at Γ, from a 2×2×2 mesh. Electrons that spread over more than a quarter of the atoms are the band's, and give no value. Atoms' shares and charges, lengths and harmonic wavenumbers are r²SCAN's. A free energy adds the ideal gas and three modes for each atom that comes or goes, and no other change in the film's vibrations or edges. To see whether the glass itself had relaxed, each full shell's form was undone, with any missing O put back in the best of up to 25 holes. A form one hop away wasn't, and may include such a gain. It's the end of one of the lowest few hops, and others may end lower. In, Ga and Zn count as bonded to O within 2.65, 2.35 and 2.5 Å, and to H within 2.45, 2.2 and 2.25. A bond to O is broken or made if it passes that by 0.15 Å on both sides. Coordinates are in Å from the O, the vacant site, the H or the middle of two H.", "film's_making": "The film is modelled by 7 cubic, periodic and stoichiometric cells of 168 atoms, with no surface and no hydrogen of their own. A learned potential cooled each from a melt, at 10 K/ps from 1,900 to 700 K, at no pressure. 1 more of this film's cells was dropped for beginning to crystallise. r²SCAN relaxed the cells to zero pressure, though a cube keeps a shear stress of about 1 GPa, and aged them: it put a vacancy (neutral, and +2) or a proton at each O, or a hydride beside each metal atom, relaxed, undid that and relaxed again, and kept any form that was over 0.04 eV lower with no O–O or metal–metal bond. A wider search can still find lower ones. A sputtered or ALD film isn't made so, and its structure may differ.", "known_errors": "At 34 sites r²SCAN's search was repeated with twice the effort and another seed. Of their 60 forms, 49 kept their energy within 0.05 eV. Seven came out lower, by up to 0.4 eV (about 30% of r²SCAN's gap), and four higher, by up to 0.75. Forms in five compositions were relaxed again in cells eight times as large, in r²SCAN at the lower cutoff and with no new search. Some bare vacancies then gave their electrons to the band, and fell by 0.4 to 1.5 eV (30% of r²SCAN's gap or more), so the small cell can hold forms that a film wouldn't. They were all three neutral ones whose filled level lay within 0.3 eV of the conduction edge, three of 13 from there to 0.7, and seven of nine at +1 within 0.6, but none of 13 deeper forms. With electrons kept at the defect, 39 levels moved by 0.05 eV (root mean square; 4% of that gap), and 81 formation energies by 0.06, but 20 others, in which more than five atoms move over 0.5 Å, by 0.18 (15%). At the same structures, 16 r²SCAN levels differed in VASP by 0.04 eV, and 40 formation energies by 0.07 (root mean squares; 3 and 5% of the gap). From each method's conduction edge, 29 levels lay on average 0.57 eV higher in r²SCAN than in the RPA with G₀W₀'s edge, and 0.40 higher in HSE06 (19 and 14% of G₀W₀'s gap). DD-PBE0's and HISS's differed from the RPA's by 2 and 5% of it (root mean squares), though their gaps are 17% wider.", "lab_check": "We found no measured energy of H₂ in such a film, so that is unchecked. In crystalline ZnO, r²SCAN's harmonic H–H stretch was 1.4% under the one that measured lines imply.", "cell": {"atoms": "In36 Ga12 Zn24 O96", "side_Å": 13.04, "film's_density_g/cm³": 6.19}, "site": "cell 3, site 96, an O that was chosen beside its cell's widest void", "cell's_gap_eV": {"r²SCAN": 1.14, "HSE06": 2.22, "DD-PBE0": 3.0, "HISS": 3.11, "HSE06, relaxed": 2.29}, "charges": [{"charge": "0", "starting_structures": "33", "hydrogen_is": "H₂", "hydrogen": [{"nearest_O_Å": 2.857, "other_H_Å": 0.748, "Bader_charge_e": -0.01}, {"nearest_O_Å": 2.738, "other_H_Å": 0.748, "Bader_charge_e": 0.0}], "from_the_chosen_site_Å": 3.33, "film's_change": {"furthest_move": "O by 0.04 Å"}, "atoms_within_3.5_Å_xyz": "H 0.10 -0.33 0.15; H -0.10 0.33 -0.15; In 1.76 1.84 1.54; O 0.76 2.92 0.06; O 0.44 -1.49 2.74; O -2.00 0.10 2.61; O 3.21 0.55 0.61; O -2.67 1.68 -1.04; O 0.50 -1.62 -2.90; O 0.45 -3.33 0.24; O 2.36 1.26 -2.14; O -0.51 1.33 -3.17", "H's_wavenumbers_cm⁻¹": [4313, 441, 288, 214, 172, 125], "formation_energy_eV": {"r²SCAN": -0.1, "HSE06": -0.01, "DD-PBE0": -0.02, "HISS": -0.04, "HSE06, relaxed": -0.01}, "a_lower_form_one_hop_away": {"hop": "from H₂ to one H on metal and a hydroxyl", "barrier_in_r²SCAN_eV": 0.69, "formation_energy_eV": {"r²SCAN": -0.34, "HSE06": -0.35, "DD-PBE0": -0.37, "HISS": -0.41, "HSE06, relaxed": -0.35}}, "to_add_for_a_free_energy_eV": {"for its H, against 0.05 bar of H₂": {"100 °C": 0.49, "250 °C": 0.66, "400 °C": 0.83}}}], "note_on_the_runs": "A run of rough relaxations has up to four, with the time of all and the steps of the longest.", "run_times": ["rough r²SCAN relaxations of a search, in our DFT code, 11 runs (168 to 170 atoms): 52 to 571 s each on 8 vCPUs (AMD EPYC).", "relaxations with a learned potential, and not DFT (170 atoms): 10 s on one shared H100.", "r²SCAN relaxation and single point, in our DFT code, 2 runs (168 to 170 atoms): 246 to 272 s each on 8 vCPUs (AMD EPYC).", "single points in HSE06, DD-PBE0, HISS, with the search for lower states, in our DFT code, 2 runs (168 to 170 atoms): 52 to 60 s each on one H200.", "HSE06 relaxation and single point, in our DFT code, 2 runs (168 to 170 atoms): 29 to 31 s each on one H200.", "r²SCAN force constants by finite differences, in our DFT code (170 atoms): 439 s on 8 vCPUs (AMD EPYC).", "the molecule H₂ in each method, in our DFT code (2 atoms): 46 s on one H200.", "single points in r²SCAN, HSE06, DD-PBE0, HISS, with the search for lower states, in our DFT code (168 atoms): 130 s on one H200.", "single points in HSE06, with the search for lower states, in our DFT code (168 atoms): 42 s on one H200."]}